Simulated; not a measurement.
{"formula": "Ca3Al2Si3O12", "space_group": "Ia-3d", "property": "relaxed structure and ground state", "method": {"name": "PBEsol", "program": "dft", "in_general": "The crystal is relaxed with density functional theory in a plane-wave PAW code, using PBEsol, a GGA functional, with spin. DFT starts from a learned potential's guess (PET-MAD or PET-OMat) where that lies near the starting structure, and from the starting structure too where the guess goes far. A few collinear magnetic orders are tried wherever a moment survives, and the relaxation keeps the starting symmetry unless such an order lowers it. All this is at 0 K, for perfectly ordered crystals, without zero-point energy, spin–orbit coupling, a Hubbard U or long-range dispersion forces."}, "structure": {"cell": {"a": 11.839}, "sites": [["Ca", "24c", 0.125, 0, 0.25], ["Al", "16a", 0, 0, 0], ["Si", "24d", 0.375, 0, 0.25], ["O", "96h", 0.0377, 0.0458, 0.6511]], "relaxed_in": "PBEsol", "starting_structure": "a measured one from the Crystallography Open Database", "before_relaxation": {"space_group": "Ia-3d", "cell": {"a": 11.847}, "sites": [["Ca", "24c", 0.125, 0, 0.25], ["Al", "16a", 0, 0, 0], ["Si", "24d", 0.375, 0, 0.25], ["O", "96h", 0.0382, 0.0453, 0.6514]]}}, "values": {"volume_Å3_per_atom": 10.37, "density_g_per_cm3": 3.61, "formation_energy_eV_per_atom": -3.127, "band_gap_eV": 5.13, "least_direct_gap_eV": 5.13, "magnetic_order": "none"}, "measured": ["Measured at 293 K: a = 11.847 Å (Geiger and Armbruster, American Mineralogist 82, 740, 1997; COD 9001868). The relaxed volume is 0.2% smaller. In the measured cell, the relaxed fractional coordinates put every atom within 0.01 Å of its measured place."], "notes_on_the_results": {"notes": ["Relaxed Ca₃Al₂Si₃O₁₂: space group Ia-3d, 80 atoms in the primitive cell, 10.37 Å³ per atom, 3.61 g/cm³", "Neighbours: Ca has 8 O (4 at 2.32 and 4 at 2.48 Å). Al has 6 O at 1.92 Å [AlO₆ octahedron]. Si has 4 O at 1.65 Å [SiO₄ tetrahedron, angles 103 to 113°]. O has 1 Si at 1.65 Å, 1 Al at 1.92 Å (Si–O–Al 135°) and 2 Ca at 2.32 and 2.48 Å. The shortest Ca–Si distance is 2.96 Å, Ca–Al 3.31 Å, Al–Si 3.31 Å, Ca–Ca 3.63 Å and Si–Si 3.63 Å.", "Formation energy: −3.127 eV per atom, from fcc Ca (space group Fm-3m), fcc Al (space group Fm-3m), Si (space group Fd-3m) and O₂ molecules.", "Magnetism: no moments survive from a start with parallel spins.", "Band gap (PBEsol): 5.13 eV, direct, at Γ."]}, "run_times": {"this_calculation": ["The learned potential PET-MAD, first guess at the structure, which DFT may not use (80 atoms): 11 s on 4 vCPUs (Intel Xeon).", "PBEsol single point, 2 runs (80 atoms): 13 s (3×3×3 k-mesh, spin-polarised) and 17 s (4×4×4 k-mesh) on 16 vCPUs.", "PBEsol relaxation (80 atoms, 3×3×3 k-mesh, 5 steps): 12 s on 16 vCPUs (AMD EPYC).", "PBEsol single point with band energies, 2 runs (80 atoms, 3×3×3 k-mesh): 8 s (bands at 2 k-points) and 14 s (bands at 8 k-points) on 16 vCPUs.", "Together these used 18 vCPU-minutes."]}}